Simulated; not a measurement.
{"formula": "TlTi5Se8", "space_group": "C2/m", "property": "Bader charges", "method": {"name": "r²SCAN, with Bader's analysis of the density", "program": "our DFT code", "known_error": "In our tests on over 100 crystals, our DFT code's and VASP's mean charges of an element differed by 0.01 e in the median, and by about 0.3 e at most, in perchlorates, where our DFT code's match a calculation with all the electrons."}, "notes": ["Sites are numbered by element in the order of the structure's list, and are given only where an element's atoms differ by 0.05 e or more.", "A Bader charge is not an oxidation state: in a salt it's usually smaller, and in an alloy it also counts how the atoms share the space.", "Our own script averages the atoms' charges, and gives any maximum of the density on a bond between two like atoms of a non-metal or metalloid to those atoms.", "Electrons between the atoms, as in an electride, count as an atom's unless the density has a maximum there.", "The values leave out spin–orbit coupling.", "The remaining notes are on the crystal's structure and ground state.", "Without a U, r²SCAN can turn an insulating sulfide or selenide with moments into a metal, as r²SCAN did GaV₄S₈ in our tests, though most such metals had no gap in HSE06 either.", "r²SCAN can give a metal moments that are too large, or that the real one lacks, and can choose the wrong order."], "caution": "The crystal's structure or ground state is in some doubt; see the notes after the results.", "structure": {"cell": {"a": 18.874, "b": 3.624, "c": 9.179, "beta": 103.95}, "sites": [["Tl", "2a", 0, 0, 0], ["Ti", "2d", 0, 0.5, 0.5], ["Ti", "4i", 0.1505, 0, 0.4894], ["Ti", "4i", 0.2094, 0, 0.8519], ["Se", "4i", 0.0733, 0, 0.674], ["Se", "4i", 0.261, 0, 0.3425], ["Se", "4i", 0.3391, 0, 1.0021], ["Se", "4i", 0.4143, 0, 0.6831]], "relaxed_in": "r²SCAN", "starting_structure": "a measured one from the Crystallography Open Database"}, "values": {"mean_charges_e": {"Tl": 0.66, "Ti": 1.58, "Se": -1.07}, "charges_of_unlike_sites_e": {"Se1": -1.09, "Se2": -1.15, "Se3": -1.03, "Se4": -1.02}, "mean_basin_volumes_Å3": {"Tl": 29.4, "Ti": 10.3, "Se": 28.0}}, "ground_state": {"method": "r²SCAN", "program": "our DFT code", "energy_above_hull_meV_per_atom": 0, "magnetic_order": "ferromagnetic", "kind_of_order_is_decided_in_this_method": false}, "notes_on_the_results": {"notes": ["The remaining notes are on the crystal's structure and ground state.", "One compound that might be among its lowest competing phases, TlTi₁₂Se₁₆ (structure by analogy, space group P-1, with 29 atoms in its primitive cell), went uncalculated, so the energy above the hull may be too low.", "The magnetic order is undecided, since the lowest states are too close to rank with confidence."]}, "run_times": {"this_property": ["Our DFT code, r²SCAN single point with Bader charges (14 atoms, 392 k-points, spin-polarised): 1.7 min on 16 vCPUs (AMD EPYC)."]}}